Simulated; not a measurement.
{"formula": "Ba3SnI8", "space_group": "C222", "property": "relaxed structure and formation energy", "method": {"name": "r²SCAN+rVV10", "program": "our DFT code"}, "notes": ["A learned potential took the relaxation's first steps, and DFT finished it. No distortion of lower symmetry was looked for, except any that an order of spins or orbitals brings, so the crystal may be unstable against one.", "The values with spin–orbit coupling rest on a further run, with no atom moved. All the others leave it out. In our tests on six compounds, our DFT code and VASP differed by 0.01 eV per atom on average in the coupling's effect on the formation energy.", "The hull is built from a list of measured and predicted phases of these elements, in the same method. Most of those were relaxed by a learned potential and then loosely by DFT, which in a few left the potential's cell as it was.", "A label such as Ba1 counts that element's sites, in the structure's order.", "The formation energy is relative to bcc Ba, grey Sn and solid I₂.", "Our list of phases has no other structure of this formula, so none was compared.", "The gap of a halide in r²SCAN+rVV10 is typically 25 to 35% too narrow, by our tests.", "With spin–orbit coupling a gap in r²SCAN+rVV10 is usually too narrow, so it needn't be nearer the real one than the gap without."], "values": {"formation_energy_eV_per_atom": -1.591, "energy_above_hull_meV_per_atom": 111, "cohesive_energy_eV_per_atom": 3.41, "band_gap_eV": 3.32, "gap_is_direct": false, "least_direct_gap_eV": 3.46, "density_g_per_cm3": 4.08, "volume_Å3_per_atom": 52.43, "magnetic_order": "none", "formation_energy_with_spin_orbit_eV_per_atom": -1.574, "band_gap_with_spin_orbit_eV": 3.19, "least_direct_gap_with_spin_orbit_eV": 3.28, "dimensions_of_bonding": 3, "is_polar": false, "nearest_neighbours_Å": {"Sn–I": 3.19, "Ba–I": 3.37}, "neighbours": {"Ba1": "6 I (2 at 3.43 and 4 at 3.45 Å) [BaI₆ octahedron, angles 82 to 98°]", "Ba2": "6 I (2 at 3.37, 2 at 3.42 and 2 at 3.44 Å) [BaI₆ octahedron, angles 83 to 94°]", "Sn": "6 I (2 at 3.19 and 4 at 3.21 Å) [SnI₆ octahedron]", "I1": "3 Ba (2 at 3.42 and 1 at 3.43 Å)", "I2": "1 Sn at 3.19 Å and 2 Ba at 3.37 Å", "I3": "1 Sn at 3.21 Å and 2 Ba at 3.44 and 3.45 Å"}, "lowest_mixture_of_other_formulas": [{"formula": "BaI2", "space_group": "Pnma", "share_of_atoms": 0.75, "formation_energy_eV_per_atom": -2.096, "structure_is_from": "the Materials Project"}, {"formula": "SnI2", "space_group": "P3m1", "share_of_atoms": 0.25, "formation_energy_eV_per_atom": -0.523, "structure_is_by_analogy": true}], "energy_above_that_mixture_meV_per_atom": 111}, "structure": {"cell": {"a": 9.441, "b": 13.67, "c": 9.75}, "sites": [["Ba", "2a", 0, 0, 0], ["Ba", "4k", 0.25, 0.25, 0.7462], ["Sn", "2d", 0, 0, 0.5], ["I", "4g", 0, 0.251, 0], ["I", "4h", 0, 0.233, 0.5], ["I", "8l", 0.2402, -0.0012, 0.7331]], "relaxed_in": "r²SCAN+rVV10", "before_relaxation": {"source": "a calculated one from the Alexandria database", "space_group": "C222", "cell": {"a": 9.658, "b": 14.925, "c": 9.82}, "sites": [["Ba", "2a", 0, 0, 0], ["Ba", "4k", 0.25, 0.25, 0.7455], ["Sn", "2d", 0, 0, 0.5], ["I", "4g", 0, 0.2325, 0], ["I", "4h", 0, 0.2157, 0.5], ["I", "8l", 0.2364, 0.0162, 0.7335]]}}, "notes_on_the_results": {"notes": ["Through its 6 I, Ba1 shares edges with 4 Ba and 2 Sn. Through its 6 I, Ba2 shares edges with 2 Ba and 2 Sn, and corners with 4 Ba (Ba–I–Ba 172 to 180°). Through its 6 I, Sn shares edges with 6 Ba.", "No moments survive from a start with parallel spins.", "The band gap is indirect, from a point near k = (0.5, 0, 0.5) to the zone-boundary point k = (0, 1, 0). The least direct gap lies at the zone-boundary point k = (0, 0, 0.5). Here k is in the reciprocal axes of the conventional cell."], "on_the_method": {"known_error": "On compounds with a large volume per atom in our tests, it missed measured formation enthalpies by 0.06 eV per atom and volumes by 1.7% on average. Its competing phases and elements may have used any of our builds. Put on one zero, their energies agreed within 0.13 meV per atom in nine of ten, but about one magnetic run in fifty ended in another state."}}, "run_times": {"relaxation_and_ground_state": ["The learned potential PET-MAD, first guess at the structure, which DFT may not use (12 atoms): 18 s on 4 vCPUs (AMD EPYC).", "Our DFT code, r²SCAN+rVV10 single point, 2 runs (12 atoms, 16 k-points): 13 s and 29 s (spin-polarised) on 4 vCPUs (Intel Xeon).", "Our DFT code, r²SCAN+rVV10 relaxation, 3 runs (12 atoms): from 7 s (60 k-points, 2 steps) to 23 s (16 k-points, 7 steps) on 16 vCPUs, summing to 43 s.", "Our DFT code, r²SCAN+rVV10 single point with band energies, 2 runs (12 atoms, 16 k-points): 9 s (bands at 38 k-points) and 23 s (bands at 41 k-points) on 16 vCPUs.", "Our DFT code, r²SCAN+rVV10+SOC single point with band energies, 2 runs (12 atoms, 16 k-points): 40 s (bands at 10 k-points) and 56 s (with a search for the band edges over many further k-points) on 16 vCPUs (Intel Xeon).", "Together these used 50 vCPU-minutes."]}}